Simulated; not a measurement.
{"formula": "LiEu2(CN2)Br3", "space_group": "Fd-3m", "property": "effective masses", "method": {"name": "r²SCAN without spin–orbit coupling or phonons, as the bare bands' conductivity masses, averaged over each edge's carriers at 300 K", "program": "The DFT code and BoltzTraP2 26.3.1", "known_error": "We have no test on magnets or on bands as narrow as its holes', whose masses depend strongly on the functional, and whose real carriers often hop as small polarons."}, "notes": ["The distance to the next band is the least at one k-point, among the states within 0.1 eV of the edge.", "A density-of-states mass is that of one band with both spins which would hold as many carriers.", "Spin–orbit coupling on its heavy atoms can change the masses markedly.", "Spin–orbit coupling splits a degenerate valence top, and in our tests on nine cubic crystals made the holes' density-of-states mass 1.8 times lighter.", "The moments are held in their order, which a real crystal may have lost at 300 K. Another order, even of nearly the same energy, can halve or double a heavy mass.", "Values are capped at 50 mₑ. A heavier mass is only rough, and the interpolation's noise can make it far too light.", "r²SCAN puts europium's filled 4f states too high, so the holes here may be theirs where a real crystal's aren't.", "The remaining notes are on the crystal's structure and ground state.", "r²SCAN can make the volume of a compound of divalent Eu 5% too small.", "r²SCAN puts europium's filled 4f states too high, so the real gap may be much wider than r²SCAN's.", "r²SCAN can choose the wrong magnetic order, or give one to a crystal that really has none."], "caution": "Some of these results are doubtful; see the notes after them.", "structure": {"origin_choice": 2, "cell": {"a": 14.504}, "sites": [["Li", "16c", 0, 0, 0], ["Eu", "32e", 0.2781, 0.2781, 0.2781], ["C", "16d", 0.5, 0.5, 0.5], ["N", "32e", 0.4512, 0.4512, 0.4512], ["Br", "48f", 0.3224, 0.125, 0.125]], "relaxed_in": "r²SCAN", "starting_structure": "a calculated one from the Materials Project"}, "values": {"electron_mass_mₑ": 0.57, "electron_density_of_states_mass_mₑ": 0.61, "effective_density_of_conduction_states_at_300_K_per_cm3": 1.2e+19, "conduction_bottom_at": "Γ", "distance_to_the_next_conduction_band_of_its_spin_eV": 0.0, "distance_to_the_conduction_bottom_of_the_other_spin_eV": 0.42, "hole_mass_mₑ": "over 50", "hole_density_of_states_mass_mₑ": 43, "effective_density_of_valence_states_at_300_K_per_cm3": 7.1e+21, "valence_top_at": "X", "distance_to_the_next_valence_band_of_its_spin_eV": 0.0, "distance_to_the_valence_top_of_the_other_spin_eV": "over 3"}, "ground_state": {"method": "r²SCAN", "program": "dft", "energy_above_hull_meV_per_atom": 0, "magnetic_order": "ferromagnetic"}, "notes_on_the_results": {"notes": ["Two bands of one spin meet at the conduction bottom.", "Holes, whose edge lies at X: 350 mₑ in all directions. Their density-of-states mass, that of one band with both spins which would hold as many carriers as all their valleys do, is 43.3 mₑ. Two bands of one spin meet at the edge. The other spin's edge lies about 3.45 eV lower.", "The gap of these bands, 1.26 eV, is well under HSE06's, 3.10, so their edges may be other states than the real ones, or have other shapes."]}, "run_times": {"this_property": ["r²SCAN single point with band energies, 9 runs (36 atoms, 4×4×4 k-mesh, spin-polarised): from 23 s (bands at 1 k-point) to 4.1 min (bands at 160 k-points) on 16 vCPUs (AMD EPYC), summing to 19 min.", "BoltzTraP2, band interpolation and Boltzmann transport (36 atoms, 62 bands, 74 irreducible k-points): 10 s on 4 vCPUs (Intel Xeon).", "Together these used 5.1 vCPU-hours."]}}